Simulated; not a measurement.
{"formula": "WNi6Zn", "space_group": "P4/mmm", "property": "electric field gradients and quadrupole couplings", "method": {"name": "r²SCAN", "program": "our DFT code", "known_error": "In our tests on 74 crystals, 83 quadrupole couplings of various elements lay typically 10% from the measured ones, and within 25% four times in five, though small ones can be far off."}, "notes": ["The gradients are for atoms at rest. Vzz is the tensor's principal value of largest size. A coupling is the size of eQVzz/h, for the isotope's tabulated quadrupole moment Q (Stone, IAEA, INDC(NDS)-0833, 2021). A site's number counts its element's sites in the structure's order.", "Spin–orbit coupling is left out, which can move the gradients at and beside W. In our tests it moved some heavy elements' by next to nothing, and Bi's in Bi₂Se₃ by over half.", "We haven't compared a gradient at W with measurement, so the known error doesn't cover it."], "caution": "Some of these results are doubtful; see the notes after them.", "values": {"sites": {"W": {"Vzz_1e21_V_per_m2": 3.62, "asymmetry": 0.0}, "Ni1": {"Vzz_1e21_V_per_m2": -3.43, "asymmetry": 0.0, "isotope": "61Ni", "quadrupole_coupling_size_MHz": 13.4, "highest_NQR_line_MHz": 6.71}, "Ni2": {"Vzz_1e21_V_per_m2": -1.84, "asymmetry": 0.0, "isotope": "61Ni", "quadrupole_coupling_size_MHz": 7.2, "highest_NQR_line_MHz": 3.6}, "Ni3": {"Vzz_1e21_V_per_m2": -3.15, "asymmetry": 0.45, "isotope": "61Ni", "quadrupole_coupling_size_MHz": 12.3, "highest_NQR_line_MHz": 6.37}, "Zn": {"Vzz_1e21_V_per_m2": 0.78, "asymmetry": 0.0, "Vzz_axis": "along c", "isotope": "67Zn", "quadrupole_coupling_size_MHz": 2.3, "highest_NQR_line_MHz": 0.689}}}, "structure": {"cell": {"a": 3.574, "c": 7.056}, "sites": [["W", "1a", 0, 0, 0], ["Ni", "1c", 0.5, 0.5, 0], ["Ni", "1d", 0.5, 0.5, 0.5], ["Ni", "4i", 0, 0.5, 0.2481], ["Zn", "1b", 0, 0, 0.5]], "relaxed_in": "r²SCAN", "starting_structure": "a calculated one from the Open Quantum Materials Database"}, "ground_state": {"method": "r²SCAN", "program": "our DFT code", "energy_above_hull_meV_per_atom": 0, "magnetic_order": "none"}, "notes_on_the_results": {"notes": ["The gradient at Ni1, Ni2 and Ni3 is less sure than the known error says. In our repeats of gradients over 0.3 × 10²¹ V/m² that passed our other checks, our DFT code's and VASP's sizes differed by over a quarter at 17 of 48 sites of Ni and 12 of 44 of Ir, against 4% of all others.", "At W, Ni1, Ni2 and Ni3, a coarser mesh of k-points may change the gradient by up to a quarter, or by 0.04 × 10²¹ V/m² where it is small."]}, "run_times": {"this_property": ["Our DFT code, r²SCAN single point with electric field gradients (8 atoms, 4,096 k-points): 21 s on 16 vCPUs (AMD EPYC).", "Our DFT code, r²SCAN single point with electric field gradients (8 atoms, 1,944 k-points): 45 s on 4 vCPUs (AMD EPYC).", "Together these used 8.6 vCPU-minutes."]}}